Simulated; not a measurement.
{"step": "RhCl(CO)2* → RhCl(CO)* + CO*", "covered_by": "Si*, 4 in the cell, or 3.7 a nm²", "face": "Rh(211)", "about": "Part of a network of reactions for the thermal atomic layer deposition of Rh on itself. The slab was cut from the crystal at rev-vdW-DF2's lattice (a = 3.811 Å), and is 8.4 Å thick, with its lowest 50% of atoms held. It has (111) terraces three atoms wide, between (100) steps. In rev-vdW-DF2's tests of this slab with Cl, CO and an adatom, a finer k-mesh than the energies' moved an energy of adsorption by up to 0.02 eV (1.3%), a wider cell (where the site was the same) by 0.006 eV (0.4%), and more held layers by 0.03 eV (1.7%), where the percentages are of those energies' mean size. The clean slab has no moment in rev-vdW-DF2, but r²SCAN+rVV10 has a magnetic state that is 2 meV an atom lower, which isn't used.", "method": "Plane-wave PAW DFT in our DFT code. rev-vdW-DF2 made the structures and vibrations, from starts that learned potentials proposed, and r²SCAN+rVV10, optB88-vdW and RPBE are single points on those structures. optB88-vdW is close kin to rev-vdW-DF2, so their agreement shows little. RPBE has no dispersion, so it binds large fragments too weakly, to the slab and to each other. A star marks what is adsorbed. Energies are electronic, with no zero-point energy unless they say so. PET-MAD ran with D3 dispersion. The slab is Rh72, with its lowest 36 atoms held, in a cell of 1.07 nm² by 25 Å, with a dipole correction. Its k-mesh is 2×2 shifted for structures and 3×3 for energies, which are extrapolated from a Gaussian smearing of 0.2 eV. Each energy had a search for lower electronic states. rev-vdW-DF2's also tested for a magnet, and the other methods have spin only where it found one. In a bond or a structure the slab's atoms are marked (s) and the layer's (l), and z is from the slab's highest atom under the layer alone. Atoms count as bonded within 1.22 times the sum of their covalent radii plus 0.1 Å, and hollows of different stacking aren't told apart. Wavenumbers are with the slab held still, so by the reduced mass the stretch of a bond to one of its atoms is too low, by up to about half where that atom is much the lighter. The layer is held still too, so the stretch of a heavy atom's bond to one of its light atoms can be several times too low. The layer serves as the surface. Its atoms stay near their places in the lowest arrangement found in which all touch the slab, and none of the slab's moves by over about 1.8 Å. Each energy is taken against that layer alone. Whatever the equation names is added to the whole layer. Whether such a layer would form, or last at a process's temperature, isn't tested here. Each reactant and product is at its lowest found, in a cell of its own with the whole layer.", "the_layer_alone_in_rev-vdW-DF2": {"copies_by_their_bonds": {"Si to 5 Rh": 4}, "contacts_of_bonding_length_between_copies": {"Si–Si": 2}}, "search": "The learned potential PET-MAD began 18 scans and 40 guesses with the bonds half made, and refined the lowest. DFT tried 1 of its lowest paths, and a lower one may exist. Moves between sites are taken to be faster than the step.", "known_errors": ["Against 15 barriers of small molecules on Ru, Rh, Ir and NiAl, derived from measurements (three are those of functionals that match molecular beams, one of them RPBE), the mean absolute error was 0.41 eV (46% of the mean size) in rev-vdW-DF2, 0.50 (55%) in r²SCAN+rVV10, 0.35 (39%) in optB88-vdW and 0.16 (18%) in RPBE. On average rev-vdW-DF2 put the 7 from the gas 0.56 eV (77%) too low, the 5 splittings on the surface 0.29 eV (31%) too low and the 3 recombinations 0.28 eV (22%) too high. In rev-vdW-DF2, 29 differences between them of over 0.2 eV (0.87 on average) were 58% off, and 86% had the right sign. So rev-vdW-DF2 missed our pass mark (0.2 eV and 25%, with differences under 50% off and 85% right in sign). RPBE met it. Trends between faces are barely tested. No measured case had a halogen, a precursor or a large ligand, or was on Mo or a silicide.", "In all 26 whole reactions that were checked against tabulated enthalpies (of metal halides, carbonyls and RuO₄), all four methods put the way from the gaseous precursor to the film too far uphill, by a mean 1.6 to 1.9 eV a molecule (47% to 57% of the mean size). Their spread doesn't show this error, and how it's shared among the steps is unknown.", "That check is of clean faces. Among spectators only two values were checked, water's binding among O on Ru and CO's barrier to burning among O on Rh (with 0.44 of a layer, against the measured 0.5), and the mean absolute error was 0.18 eV (20% of the mean size) in rev-vdW-DF2, 0.33 (37%) in r²SCAN+rVV10, 0.18 (21%) in optB88-vdW and 0.27 (30%) in RPBE. These are too few for a pass.", "A lower arrangement may exist. A fragment that is no step's reactant has seldom had such a start.", "Of 161 random states and tops on covered faces, a search twice as long from another seed found one lower by over 0.1 eV for 29 (18%), by 1.12 eV at most, and only a higher one for 25. It found one for 1 of the 2 that had none.", "In 14 random cases with no spin in the narrower cells, VASP's r²SCAN+rVV10 gave the saddles' heights over their two ends within 0.008 eV of this program's on average (1.0% of their mean size), and 0.04 eV at worst."], "outcome": "The top is a saddle that was converged on DFT's forces, with a negative curvature along its mode. DFT relaxations from its two sides gave the structures before and after it. Those could stop at 0.05 eV/Å, so either may be a shelf and no true minimum. The Rh–O distance is already 2.55 Å in the minimum before this saddle, as such a bond is stretched in the reactant too.", "top_above_the_reactants_eV": {"covered": {"rev-vdW-DF2": 0.03, "r²SCAN+rVV10": 0.06, "optB88-vdW": 0.02, "RPBE": -0.01, "range": "0.07 eV, of values near zero (0.04 eV without RPBE)"}}, "top_above_the_free_molecule_eV": {"covered": {"rev-vdW-DF2": -4.44, "r²SCAN+rVV10": -5.05, "optB88-vdW": -4.33, "RPBE": -2.86, "range": "2.19 eV, 53% of their mean size (0.72 eV without RPBE)", "signs": "agree"}, "clean": {"rev-vdW-DF2": -4.34, "r²SCAN+rVV10": -4.88, "optB88-vdW": -4.27, "RPBE": -2.62}}, "rise_of_the_top_from_the_clean_face_eV": {"rev-vdW-DF2": -0.1, "r²SCAN+rVV10": -0.18, "optB88-vdW": -0.06, "RPBE": -0.23, "range": "0.17 eV, 119% of their mean size (0.12 eV without RPBE)", "signs": "agree"}, "rates": {"about": "By transition-state theory, at kT/h over the highest in free energy of the top and the two sides, with no tunnelling, diffusion or count of equivalent paths. Where two fragments meet, a constant is per site, and is to be multiplied by both coverages. The adsorbate's atoms vibrate harmonically on a rigid slab, with imaginary modes and those under 50 cm⁻¹ raised to that, which understates the entropy of what is loosely bound. They leave out the layer's own vibrations and the entropy of its arrangements. The products apart have no energy here, so no rise to them is counted.", "°C": [200, 300, 400], "forward": {"rev-vdW-DF2_zero_point_change_to_the_top_eV": 0.0, "rev-vdW-DF2_prefactor_over_the_top_at_300_°C_per_s": "3.1e+12", "log10_rate_constant_per_s": {"rev-vdW-DF2": [12.2, 12.2, 12.3], "r²SCAN+rVV10": [11.9, 12.0, 12.1], "optB88-vdW": [12.3, 12.3, 12.4], "RPBE": [12.7, 12.7, 12.6], "range": [0.8, 0.7, 0.5], "range_without_RPBE": [0.4, 0.3, 0.3]}}, "from_the_gas": {"about": "Of an ideal gas that is trapped at every collision, and then either leaves or takes this step, on 15 sites a nm².", "collisions_per_site_and_s_at_10_Pa": [5800.0, 5300.0, 4900.0], "log10_chance_per_collision": {"rev-vdW-DF2": [0.0, 0.0, 0.0], "r²SCAN+rVV10": [0.0, 0.0, 0.0], "optB88-vdW": [0.0, 0.0, 0.0], "RPBE": [0.0, 0.0, 0.0], "range": [0.0, 0.0, 0.0], "range_without_RPBE": [0.0, 0.0, 0.0]}}}, "in_rev-vdW-DF2": {"apart": {"RhCl(CO)2*": "Rh to 2 Rh and 2 Si; C to 3 Rh; Cl to 2 Rh"}, "along_the_path": {"before": {"eV_against_the_top_on_the_structures_mesh": -0.02, "parting_Rh1–O5_Å": 2.55, "bonded": "Rh to 2 Rh and 2 Si; C to 2 Rh; Cl to 2 Rh"}, "top": {"eV_against_the_top_on_the_structures_mesh": 0.0, "parting_Rh1–O5_Å": 3.01, "bonded": "Rh to 2 Rh and 2 Si; C to 2 Rh; Cl to 2 Rh"}, "after": {"eV_against_the_top_on_the_structures_mesh": -0.04, "parting_Rh1–O5_Å": 3.25, "bonded": "Rh to 2 Rh and 2 Si; C to 3 Rh; Cl to 2 Rh"}}, "at_the_top": {"bonds_to_the_slab_Å": {"Rh1–Si(l)": [2.28, 2.34], "Rh1–Rh(s)": [2.79, 2.85], "C4–Rh(s)": [1.99, 2.03], "Cl6–Rh(s)": [2.5, 2.54]}, "own_bonds_Å": {"Rh1–C2": 1.87, "C2–O3": 1.15, "C4–O5": 1.19, "Rh1–Cl6": 2.62}, "bader_charge_e": -1.16, "bader_charges_e": {"Rh1": -0.29, "C2": 0.98, "O3": -1.09, "C4": 0.76, "O5": -1.09, "Cl6": -0.42}, "work_function_eV": {"the_layer_alone": 5.2, "with_it": 5.5}, "wavenumbers_cm-1": "33i 49 54 87 99 132 140 176 183 188 305 328 383 408 431 471 1741 2015", "structure_Å": "Rh1 0.00 0.00 1.56; C2 -0.62 -0.62 3.21; O3 -1.03 -1.04 4.20; C4 2.99 -0.27 1.06; O5 2.88 -0.61 2.20; Cl6 0.46 2.56 1.88; Rh(s) -0.30 1.63 -0.77; Rh(s) 1.80 -0.14 -0.57; Si(l) 0.24 -2.05 0.45; Si(l) -1.96 -0.28 0.42; Rh(s) 4.28 0.78 -0.03; Rh(s) 0.06 4.22 0.00; Rh(s) 2.23 2.62 0.12"}}, "doubts": ["Some of these results are doubtful; see the notes after them."], "notes_on_the_results": {"doubts": ["RhCl(CO)2* has a ligand that touches its Rh only by another atom than the usual C, which is 2.70 Å away.", "In rev-vdW-DF2 2 of 5 starts of RhCl(CO)2* didn't stay as they were. The lowest of those became Rh(CO)2* + Cl*, 0.38 eV below the given state, which may be short-lived.", "On PET-MAD 36 of 112 starts of RhCl(CO)2* broke up, so it may split as it lands. Its state is only the lowest that stayed whole."]}, "run_times": ["a search for a fragment's layers with the learned potential PET-MAD (97 atoms): 4,339 s on 16 vCPUs (AMD EPYC).", "anneals by molecular dynamics, and relaxations with a learned potential, and not DFT (76 atoms): 45 s on one shared H100.", "relaxations with a learned potential, and not DFT (76 atoms): 1 s on one shared H100.", "rev-vdW-DF2 relaxation of a slab in our DFT code, 4 runs (76 atoms): 52 to 109 s each on 16 vCPUs (AMD EPYC).", "rev-vdW-DF2 single point on a slab in our DFT code, with a search for lower electronic states, 3 runs (76 to 82 atoms): 58 to 482 s each on 16 vCPUs (AMD EPYC, Intel Xeon).", "a search for a fragment's poses with the learned potential PET-MAD (82 atoms): 1,180 s on 16 vCPUs (AMD EPYC).", "a search for a step's saddles with the learned potential PET-MAD (82 atoms): 1,693 s on 16 vCPUs (AMD EPYC).", "rev-vdW-DF2 search for a saddle and its ends in our DFT code, with the learned potential PET-MAD choosing the steps, 2 runs (82 atoms): 451 to 557 s each on 16 vCPUs (AMD EPYC, Intel Xeon).", "r²SCAN+rVV10 single point on a slab in our DFT code, with a search for lower electronic states, 2 runs (76 to 82 atoms): 231 to 287 s each on 16 vCPUs (AMD EPYC).", "optB88-vdW single point on a slab in our DFT code, with a search for lower electronic states, 2 runs (76 to 82 atoms): 66 to 67 s each on 16 vCPUs (AMD EPYC, Intel Xeon).", "RPBE single point on a slab in our DFT code, with a search for lower electronic states, 2 runs (76 to 82 atoms): 48 to 55 s each on 16 vCPUs (AMD EPYC).", "rev-vdW-DF2 force constants of an adsorbate by finite differences in our DFT code (82 atoms): 825 s on 16 vCPUs (AMD EPYC)."]}